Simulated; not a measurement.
{"formula": "K2Ni2ZrS4", "space_group": "P-1", "property": "a calculation that gave no result", "of": {"calculation": "a fit to the energies of spin orders", "settings": {"transition": "Néel"}}, "method": {"name": "a fit to the energies of spin orders, for the crystal as relaxed in r²SCAN", "program": "The DFT code for the ground state"}, "notes": ["The remaining notes are on the crystal's structure and ground state.", "r²SCAN's large moments can open a gap in a chalcogenide or pnictide of Fe, Co or Ni that is really a metal, as FeSe is, though a real gap may also be over twice as wide.", "r²SCAN can choose the wrong magnetic order, or give one to a crystal that really has none."], "caution": "Some of these results are doubtful; see the notes after them.", "structure": {"cell": {"a": 3.722, "b": 7.144, "c": 7.513, "alpha": 108.2, "beta": 90.53, "gamma": 104.95}, "sites": [["K", "2i", 0.1366, 0.2669, 0.5564], ["Ni", "2i", 0.3452, 0.628, 0.0068], ["Zr", "1a", 0, 0, 0], ["S", "2i", 0.18, 0.3934, 0.1759], ["S", "2i", 0.4775, 0.9555, 0.2242]], "relaxed_in": "r²SCAN", "starting_structure": "a calculated one from the Alexandria database"}, "ground_state": {"method": "r²SCAN", "program": "dft", "energy_above_hull_meV_per_atom": 23, "magnetic_order": "antiferromagnetic"}, "notes_on_the_results": {"notes": ["Those differ slightly, which adds to the error of any difference between the runs, and can by itself fail a check.", "The calculation in r²SCAN gave no ordering temperature. The couplings were to be fitted to the energies of collinear orders. 15 runs were made, in cells of up to 36 atoms, of which 7 are left out, for moments that changed their sizes or directions. The k-meshes have 30 to 64 points. That leaves too few to fix the couplings, so there are no values. Spins that turn over or change size with their order don't follow a Heisenberg model.", "The remaining notes are on the crystal's structure and ground state.", "The crystal's relaxation began in space group C2/m with 9 atoms in the primitive cell, and didn't keep that symmetry.", "Against the structure on which the magnetic orders were first compared, the lowest one's relaxation shifts atoms by up to 0.12 Å."]}, "run_times": {"this_calculation": ["r²SCAN single point, 18 runs (spin-polarised): from 9 s (18 atoms, 4×4×4 k-mesh) to 2.0 min (36 atoms, 32 k-points) on 16 vCPUs, summing to 14 min.", "r²SCAN single point (36 atoms, 30 k-points, spin-polarised): 10 min on 16 vCPUs (Intel Xeon).", "Together these used 6.5 vCPU-hours."]}}